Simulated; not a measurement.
{"formula": "LaAlMoO6", "space_group": "P312", "property": "elastic stiffness", "method": {"name": "r²SCAN, from the stresses under strains of about 1% with the atoms relaxed, at 0 K", "program": "dft", "known_error": "In our tests of r²SCAN on semiconductors and insulators without moments, the bulk modulus was typically 6% from the measured one (167 crystals), and the shear modulus 4%, mostly too high (57)."}, "notes": ["The constants are the independent ones, in Voigt's notation, with x along a and y in the plane of a and b.", "The first three moduli are a polycrystal's, as Hill's means of Reuss's and Voigt's bounds, and they give the sound speeds and the Debye temperature. The hydrostatic bulk modulus is a single crystal's, in the limit of zero pressure. The minimum conductivity is Cahill's estimate of what vibrations alone would carry in the same solid fully disordered, at high temperature, and isn't the crystal's.", "An elastically stable crystal can still have unstable vibrations.", "The remaining notes are on the crystal's structure and ground state.", "The gap in r²SCAN is typically 20 to 30% too narrow, by our tests."], "structure": {"cell": {"a": 5.056, "c": 5.174}, "sites": [["La", "1a", 0, 0, 0], ["Al", "1d", "1/3", "2/3", 0.5], ["Mo", "1f", "2/3", "1/3", 0.5], ["O", "6l", 0.0021, 0.3816, 0.7061]], "relaxed_in": "r²SCAN", "starting_structure": "a calculated one from the Alexandria database"}, "values": {"bulk_modulus_GPa": 150, "shear_modulus_GPa": 54.7, "young_modulus_GPa": 146, "poisson_ratio": 0.34, "elastically_stable": true, "elastic_constants_GPa": {"C11": 276, "C12": 133, "C13": 96.2, "C33": 188, "C44": 50.9, "C15": -30.2}, "density_g_per_cm3": 5.19, "hydrostatic_bulk_modulus_GPa": 146, "bulk_modulus_bounds_GPa": [146, 154], "shear_modulus_bounds_GPa": [47.3, 62.2], "universal_anisotropy_index": 1.6, "bulk_over_shear_modulus": 2.74, "young_moduli_along_x_y_z_GPa": [159, 159, 143], "linear_compressibilities_along_x_y_z_per_TPa": [1.57, 1.57, 3.71], "longitudinal_sound_speed_km_per_s": 6.56, "transverse_sound_speed_km_per_s": 3.25, "mean_sound_speed_km_per_s": 3.65, "debye_temperature_K": 465, "minimum_lattice_thermal_conductivity_W_per_m_K": 1.3}, "ground_state": {"method": "r²SCAN", "program": "dft", "energy_above_hull_meV_per_atom": 69, "magnetic_order": "none"}, "run_times": {"this_property": ["r²SCAN relaxation in a fixed cell for the elastic constants, 4 runs (9 atoms, 6×6×6 k-mesh): from 14 s (5 steps) to 18 s (6 steps) on 16 vCPUs (AMD EPYC), summing to 63 s.", "r²SCAN relaxation in a fixed cell for the elastic constants (9 atoms, 6×6×6 k-mesh, 4 steps): 30 s on 4 vCPUs (AMD EPYC).", "Together these used 19 vCPU-minutes."]}}